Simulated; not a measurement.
{"formula": "Pt6In2H", "space_group": "Fm-3m", "property": "relaxed structure and formation energy", "method": {"name": "r²SCAN", "program": "our DFT code", "known_error": "On alloys and other crystals with few anions or none in our tests, it missed measured formation enthalpies by 0.05 eV per atom and volumes by 1.5% on average. Its competing phases and elements may have used any of our builds. Put on one zero, their energies agreed within 0.13 meV per atom in nine of ten, but about one magnetic run in fifty ended in another state."}, "notes": ["A learned potential took the relaxation's first steps, and DFT finished it. No distortion of lower symmetry was looked for, except any that an order of spins or orbitals brings, so the crystal may be unstable against one.", "The values with spin–orbit coupling rest on a further run, with no atom moved. All the others leave it out. In our tests on six compounds, our DFT code and VASP differed by 0.01 eV per atom on average in the coupling's effect on the formation energy.", "The hull is built from a list of measured and predicted phases of these elements, in the same method. Most of those were relaxed by a learned potential and then loosely by DFT, which in a few left the potential's cell as it was.", "In our tests the cohesive energies of 22 transition metals missed by 0.4 eV per atom on average, and a compound carries its elements' errors in proportion.", "The states at the Fermi level are averaged over about 0.1 eV.", "The formation energy is relative to fcc Pt, tetragonal In and H₂ molecules.", "Our list of phases has no other structure of this formula, so none was compared."], "values": {"formation_energy_eV_per_atom": -0.364, "energy_above_hull_meV_per_atom": 21, "cohesive_energy_eV_per_atom": 4.94, "band_gap_eV": 0.0, "states_at_fermi_level_per_eV_per_atom": 0.52, "unenhanced_sommerfeld_coefficient_mJ_per_K2_per_mol_of_atoms": 1.22, "density_g_per_cm3": 17.59, "volume_Å3_per_atom": 14.69, "magnetic_order": "none", "formation_energy_with_spin_orbit_eV_per_atom": -0.328, "band_gap_with_spin_orbit_eV": 0.0, "states_at_fermi_level_with_spin_orbit_per_eV_per_atom": 0.4, "dimensions_of_bonding": 3, "is_polar": false, "nearest_neighbours_Å": {"Pt–H": 2.04, "Pt–In": 2.86}, "neighbours": {"Pt": "1 H at 2.04 Å, 8 Pt (4 at 2.83 and 4 at 2.89 Å) and 4 In at 2.86 Å", "In": "12 Pt at 2.86 Å [cuboctahedron]", "H": "6 Pt at 2.04 Å [HPt₆ octahedron]"}, "lowest_mixture_of_other_formulas": [{"formula": "Pt3In", "space_group": "Pm-3m", "share_of_atoms": 0.889, "formation_energy_eV_per_atom": -0.433, "structure_is_from": "the Materials Project"}, {"formula": "H2", "share_of_atoms": 0.111}], "energy_above_that_mixture_meV_per_atom": 21}, "structure": {"cell": {"a": 8.088}, "sites": [["Pt", "24e", 0.2528, 0, 0], ["In", "8c", 0.25, 0.25, 0.25], ["H", "4a", 0, 0, 0]], "relaxed_in": "r²SCAN", "before_relaxation": {"source": "a calculated one from the Alexandria database", "space_group": "Fm-3m", "cell": {"a": 8.153}, "sites": [["Pt", "24e", 0.2528, 0, 0], ["In", "8c", 0.25, 0.25, 0.25], ["H", "4a", 0, 0, 0]]}}, "notes_on_the_results": {"notes": ["The relaxed crystal is itself among the listed phases, one from Alexandria.", "No lower state came from starting with parallel spins."]}, "run_times": {"relaxation_and_ground_state": ["The learned potential PET-MAD, first guess at the structure, which DFT may not use (9 atoms): 16 s on 4 vCPUs (AMD EPYC).", "Our DFT code, r²SCAN single point, 5 runs (9 atoms): from 4 s (6×6×6 k-mesh, light settings) to 13 s (9×9×9 k-mesh) on 4 vCPUs, summing to 49 s.", "Our DFT code, r²SCAN relaxation (9 atoms, 7×7×7 k-mesh, 4 steps): 12 s on 4 vCPUs (Intel Xeon Platinum 8488C).", "Our DFT code, r²SCAN single point with band energies (9 atoms, 7×7×7 k-mesh, bands at 72 k-points): 6 s on 4 vCPUs (AMD EPYC).", "Our DFT code, r²SCAN single point with density of states (9 atoms, 5×5×5 k-mesh, 10×10×10 k-mesh for the density of states): 14 s on 4 vCPUs (Intel Xeon).", "Our DFT code, r²SCAN+SOC single point with density of states (9 atoms, 5×5×5 k-mesh, 10×10×10 k-mesh for the density of states): 11 s on 16 vCPUs (Intel Xeon).", "Together these used 9.4 vCPU-minutes."]}}